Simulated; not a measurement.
{"formula": "BiCrO4", "space_group": "Fddd", "property": "magnetocrystalline anisotropy and orbital moments", "method": {"name": "r²SCAN with spin–orbit coupling, by second variation with a local stand-in for r²SCAN's exchange–correlation kernel in the spins' response", "program": "dft", "known_error": "On 20 ferromagnetic metals in our tests, given their measured structures and orders, it had the measured easy direction for 15 and the anisotropy constant within a factor of two for 10, but another order can reverse its sign."}, "notes": ["The finest k-mesh has 2,048 points, with 101 empty bands and a smearing of 0.1 eV.", "The remaining notes are on the crystal's structure and ground state.", "r²SCAN+U can choose the wrong magnetic order, or give one to a crystal that really has none."], "caution": "The crystal's structure or ground state is in some doubt; see the notes after the results.", "structure": {"origin_choice": 2, "cell": {"a": 6.407, "b": 10.08, "c": 10.498}, "sites": [["Bi", "8a", 0.125, 0.125, 0.125], ["Cr", "8b", 0.125, 0.125, 0.625], ["O", "32h", 0.0461, 0.2798, 0.9587]], "relaxed_in": "r²SCAN+U (U = 1 eV on Cr)", "starting_structure": "a calculated one from the Materials Project"}, "values": {"anisotropy_constant_MJ_per_m3": null}, "ground_state": {"method": "r²SCAN+U", "program": "dft", "energy_above_hull_meV_per_atom": 69, "magnetic_order": "ferromagnetic"}, "notes_on_the_results": {"notes": ["None of the figures below is given as a value, since it is an oxide or a halide that comes out as a metal, which is often false and then spoils the anisotropy.", "Spin–orbit coupling is added to the collinear state by second variation. In r²SCAN the spin moments within atomic spheres are Cr 0.83 μB. This calculation leaves out the U, so its moments and gap differ from the ground state's. The net spin moment gives μ₀M = 0.14 T.", "The easiest direction comes out as c. Spins along b cost 0.245 meV per magnetic atom more, and along a, the hardest, 0.422. The barrier between the first two is K = 0.46 MJ/m³, to within about 0.03 from the k-points and their smearing.", "Orbital moments within atomic spheres, in second variation, with the spins along c and then along b, and positive where parallel to the atom's spin: Cr −0.019 and −0.022 μB.", "The remaining notes are on the crystal's structure and ground state.", "Another structure of this formula, one built by analogy with a form of BiVO₄, in space group I4_1/a, lies 7 meV per atom below the crystal.", "The crystal comes out as a metal with its U, which suits insulators: a U favours moments, and an order of charges or orbitals that would open a gap can be missed.", "Spin–orbit coupling takes the ground state's density of states at the Fermi level from 0.10 to 0.13 per eV per atom."]}, "run_times": {"this_property": ["r²SCAN single point with force-theorem magnetic anisotropy, 2 runs (12 atoms, 256 k-points, spin-polarised): 42 s and 73 s (2,048-point k-mesh for the non-self-consistent bands) on 16 vCPUs (AMD EPYC).", "pymatgen, Ewald sums of magnetic dipoles: 2 s on 4 vCPUs (AMD EPYC).", "Together these used 31 vCPU-minutes."]}}